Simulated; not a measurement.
{"formula": "Ta2Se3", "space_group": "P2_1/m", "property": "plasma frequency and Fermi velocity", "method": {"name": "r²SCAN", "program": "The DFT code and BoltzTraP2 26.3.1", "known_error": "In our tests on 28 metals, its plasma frequencies missed the measured ones by 13% in the median and were mostly too high, most of all in the magnets Fe and FeSn, at 1.7 and 2.6 times the measured."}, "notes": ["BoltzTraP2 interpolated the bands from 2050 irreducible k-points. The sums over the Fermi surface are at 300 K, without spin–orbit coupling. The plasma frequency is Drude's, unscreened. All electrons are taken to have one mean free path λ, which isn't calculated. Correlations that make electrons heavier are left out.", "The remaining notes are on the crystal's structure and ground state.", "A real form can lie above another if it is made at high pressure or temperature. DFT can also misrank two forms, as r²SCAN puts rutile above anatase, and hcp Co above bcc."], "caution": "Some of these results are doubtful; see the notes after them.", "structure": {"cell": {"a": 6.608, "b": 3.426, "c": 9.281, "beta": 104.53}, "sites": [["Ta", "2e", 0.114, 0.25, 0.1331], ["Ta", "2e", 0.3245, 0.25, 0.5008], ["Se", "2e", 0.525, 0.25, 0.2953], ["Se", "2e", 0.7289, 0.25, 0.0125], ["Se", "2e", 0.9667, 0.25, 0.6579]], "relaxed_in": "r²SCAN", "starting_structure": "a calculated one from the Materials Project"}, "values": {"plasma_frequency_eV": 2.01, "rms_fermi_velocity_1e5_m_per_s": 2.89, "resistivity_times_mean_free_path_1e-16_ohm_m2": 39.1, "lowest_plasma_frequency_eV": 1.39, "highest_plasma_frequency_eV": 2.74, "resistivity_times_mean_free_path_along_best_axis_1e-16_ohm_m2": 22.8, "resistivity_times_mean_free_path_along_worst_axis_1e-16_ohm_m2": 83.0}, "ground_state": {"method": "r²SCAN", "program": "dft", "energy_above_hull_meV_per_atom": 19, "magnetic_order": "none"}, "notes_on_the_results": {"notes": ["The plasma frequency is 2.74 eV along b, 1.63 at 5° from the normal to the bc plane and 1.39 at 5° from c, with a root mean square of 2.01.", "The resistivity times λ is 22.8 × 10⁻¹⁶ Ω m² along b, 48.0 at 6° from the normal to the bc plane and 83.0 at 6° from c, with a harmonic mean of 39.1.", "These figures aren't quite converged: between the two densest k-meshes that were used, the lowest, the middle and the highest plasma frequency differ by 0.07, 0.02 and 0.12 eV, and their root mean square by 4%.", "The remaining notes are on the crystal's structure and ground state.", "Another structure of this formula, one built by analogy with a form of Nb₂Te₃, in space group C2/m, lies 6 meV per atom below the crystal."]}, "run_times": {"this_property": ["r²SCAN single point with band energies, 8 runs (10 atoms, 210 k-points): from 7 s (bands at 110 k-points) to 1.8 min (bands at 1,025 k-points) on 16 vCPUs, summing to 4.8 min.", "BoltzTraP2, band interpolation and Boltzmann transport, 4 runs (10 atoms, 4 bands): from 3 s (110 irreducible k-points) to 20 s (2,050 irreducible k-points) on 4 vCPUs (AMD EPYC), summing to 31 s.", "Together these used 78 vCPU-minutes."]}}